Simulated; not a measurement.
{"formula": "Si2(CN2)N2", "space_group": "Aea2", "property": "point defect", "of": {"defect": "Sn on C's site"}, "method": {"name": "DD-RSH-CAM supercell at one k-point, with the atoms relaxed from where r²SCAN left them after a search in PBEsol, and corrected for its size, with r²SCAN's changes of energy in a larger supercell of 168 atoms", "program": "VASP 6.6.1, with our DFT code for the band gap and the permittivities, and pydefect 0.10.1 for the correction", "known_error": "This sort of defect wasn't checked systematically, but donors' levels deeper than 0.1 eV were 0.4 eV from measured ones on average, and anion vacancies' 0.2 eV; those tests had no larger supercell and no relaxation in the hybrid. This method failed a later check on impurities of many sorts, though it would have passed without the cases in Ge. It missed 6 of 24 measured levels, and we allowed at most a fifth. With each missed one put at a band edge, it was off by 19% of the gap on average, and a guess of mid-gap by 28%. That leaves out 82 more, which it hadn't settled or hadn't been run for. Of the 17 in hosts other than Ge it missed 3, and was off by 14%, against that guess's 25%."}, "notes": ["Charges from +4 to −4 were calculated, in a supercell of 84 atoms whose images lie 10.9 Å apart. There, at one mean-value k-point, away from Γ, VASP relaxed 36 defect structures with PBEsol, and then, with r²SCAN, the best at each charge that the defect held. A relaxation stops, often at its first step in the second functional, once it is predicted to gain under 4 meV more in the first or 8 meV in the second, and that gain is counted. One that runs out of steps may have up to 50 meV left. The size correction (after Kumagai and Oba) uses a static permittivity of 4.9 to 8.8 by axis.", "An electron that might trap itself beside it wasn't sought. This Sn has no valence electron left to give once the defect's charge is 0, so at +2 the further holes are on the host's atoms. Only the nearest neighbours are listed, so longer bonds may be left out.", "The remaining notes are on the crystal's structure and ground state.", "The gap in r²SCAN is typically 20 to 30% too narrow, by our tests."], "caution": "Some of these results are doubtful; see the notes after them.", "structure": {"cell": {"a": 5.469, "b": 13.925, "c": 4.85}, "sites": [["Si", "8b", 0.0971, 0.2023, 0], ["C", "4a", 0, 0, 0.0489], ["N", "8b", 0.0286, 0.0856, 0.0551], ["N", "8b", 0.1257, 0.2281, 0.6543]], "relaxed_in": "r²SCAN", "starting_structure": "a calculated one from the Materials Project"}, "values": {"host_band_gap_eV": 7.46, "stable_charges": null, "transition_levels": [{"charges": "+3/+2", "above_valence_band_eV": 0.81, "below_conduction_band_eV": 6.65}, {"charges": "+2/+1", "above_valence_band_eV": 1.5, "below_conduction_band_eV": 5.96}, {"charges": "+1/0", "above_valence_band_eV": 1.81, "below_conduction_band_eV": 5.65}, {"charges": "0/-1", "above_valence_band_eV": 3.57, "below_conduction_band_eV": 3.89}, {"charges": "-1/-2", "above_valence_band_eV": 4.8, "below_conduction_band_eV": 2.66}, {"charges": "-2/-4", "above_valence_band_eV": null, "below_conduction_band_eV": null}], "capture_of_a_carrier": {"charge_before": 0, "captures": "electron", "zero_phonon_line_eV": 3.89, "relaxation_energy_eV": 1.55, "mean_phonon_energy_meV": 62, "huang_rhys_factor": 25.0, "classical_barrier_to_nonradiative_capture_eV": 0.89, "emission_peak_if_radiative_eV": 2.34, "emission_width_at_300_K_eV": 0.8}}, "ground_state": {"method": "r²SCAN", "program": "our DFT code", "energy_above_hull_meV_per_atom": 85, "magnetic_order": "none"}, "notes_on_the_results": {"notes": ["VASP then relaxed the perfect cell and ten of the defect's structures in DD-RSH-CAM, on the same lattice. The perfect cell's atoms moved by up to 0.06 Å, which gained 0.23 eV, and the defect's structures were given the same moves beforehand. The valence-band top is the perfect cell's highest level, moved by r²SCAN's step from its k-point to the true top. The gap of 7.46 eV is DD-RSH-CAM's by our DFT code on r²SCAN's structure, plus the 0.02 eV by which relaxing widened it at the cell's k-point. DD-RSH-CAM's share of exact exchange falls from 100% at short range to 30% at long range, which is the inverse of the crystal's electronic permittivity, and is half way between at 0.4 Å.", "The study in r²SCAN has these doubts. At a charge of −4, but for the move of the conduction-band bottom to HSE06's, electrons are bound hardly more deeply than in the perfect crystal, if at all, and may lie on the host. So that charge isn't counted. By this method a hole also traps itself in the perfect crystal, by 0.30 eV, so no more than the rest of its depth binds it to the defect. Whether a charge more negative than −2 is stable isn't known, since that turns on an energy that this method can't give. The hybrid started only from its structures, so a level beside a charge of −4 isn't settled here either.", "With r²SCAN, VASP also relaxed the states that are stable or nearly so in a larger supercell, of 168 atoms whose images lie 13.9 Å apart, and corrected them likewise. That changed their energies by −0.02 eV at +3, −0.08 eV at +2, −0.15 eV at +1, −0.09 eV at 0, 0.00 eV at −1, +0.09 eV at −2, −0.05 eV at −3 and −0.04 eV at −4. DD-RSH-CAM wasn't run in that cell, and its energies at those charges are given the same changes.", "As the Fermi level rises through the gap, the defect's charge seems to go from +3 to +2, then +1, then 0, then −1, then −2, then −4. (+3/+2) lies 0.81 eV above the valence-band top and 6.65 eV below the conduction-band bottom. (+2/+1) lies 1.50 eV above the valence-band top and 5.96 eV below the conduction-band bottom. (+1/0) lies 1.81 eV above the valence-band top and 5.65 eV below the conduction-band bottom. (0/−1) lies 3.57 eV above the valence-band top and 3.89 eV below the conduction-band bottom. (−1/−2) lies 4.80 eV above the valence-band top and 2.66 eV below the conduction-band bottom. (−2/−4) isn't settled, and came out 6.34 eV above the valence-band top and 1.13 eV below the conduction-band bottom. It takes more than one electron at once (negative U), and there the charge −3 lies 0.45 eV higher.", "Counting from the valence-band top, the study from r²SCAN's energies, in HSE06's gap of 5.8 eV, has (+2/+1) unsettled at 0.48 eV; (+1/0) at 0.92 eV; (0/−1) at 2.75 eV; (−1/−2) at 3.68 eV; (−2/−4) at 5.34 eV. That puts (+1/0) 4.85 eV, (0/−1) 3.02 eV, (−1/−2) 2.10 eV and (−2/−4) 0.44 eV below HSE06's conduction-band bottom. That study's energy at a charge of +1 isn't plain r²SCAN's, whose self-interaction tends to spread a carrier. The trapped hole's energy is taken from its orbital, as calculated in the same structure without that carrier. Not all of that study's levels are settled.", "At a charge of 0, it has 2 N at 1.83 Å, where C had 2 N at 1.19 Å, and lies 0.4 Å off the site, and 2 N atoms have moved 0.8 Å away from the defect's site. At a charge of −1, with one unpaired electron and 94% of the atoms' spin on one Sn and two N, it has 2 N at 1.91 Å, where C had 2 N at 1.19 Å, and lies 0.8 Å off the site. At a charge of +1, with one unpaired electron and 86% of the atoms' spin on two N and one Sn, it has 3 N at 1.94 to 2.33 Å, where C had 2 N at 1.19 Å, and lies 1.3 Å off the site. At a charge of −2, it has 2 N at 1.93 to 2.09 Å, where C had 2 N at 1.19 Å, and lies 0.7 Å off the site, and one N atom has moved 1.2 Å away from the defect's site. At a charge of +2, it has 3 N at 1.90 to 2.31 Å, where C had 2 N at 1.19 Å, and lies 1.7 Å off the site, and one N atom has moved 1.3 Å away from the defect's site, and two N have formed a bond of 1.52 Å.", "At a charge of +4 it can rearrange, but the best such structure that was found misses being stable by 0.57 eV where it comes nearest: it has 5 N at 2.08 to 2.34 Å, where C had 2 N at 1.19 Å, and lies 2.4 Å off the site, and 2 N atoms have moved 1.3 to 1.4 Å away from the defect's site, and two N have formed a bond of 1.57 Å.", "The defect's own relaxation in DD-RSH-CAM gained 2.01 eV at +4, 0.25 eV at +3, 0.23 eV at +2, 0.57 eV at +1, 0.24 eV at 0, 0.12 eV at −1, 0.19 eV at −2, 0.25 eV at −3 and 0.30 eV at −4. With self-interaction taken out, the study in r²SCAN traps a hole 0.92 eV from the valence-band top, at a charge of +1. Methods can differ by half an eV or more on such a carrier, even on one structure.", "At a charge of 0 the defect can capture an electron from the conduction-band bottom, which frees 3.89 eV. The atoms then move, by 5.4 amu^½ Å in mass-weighted distance, and give 1.55 eV to phonons, so the emission peaks at 2.34 eV. Of that relaxation, 0.23 eV is the correction for the cell's size, mostly for the ions' polarisation beyond it. The motion and its forces are only those within the cell. By the forces that set off that motion, the phonons' mean energy is 62 meV, and so the Huang–Rhys factor is 25. That makes the band 0.73 eV wide at half its height in the cold, and 0.80 eV at 300 K. The two states' parabolas cross 0.89 eV up, which is the classical barrier to capture without light. Any error in DD-RSH-CAM's gap passes into these energies. Stiff modes rule the phonons' mean energy, so the Huang–Rhys factor is a lower bound. This hybrid's light wasn't checked against measurement.", "In the study in r²SCAN, but for the move of the valence-band top to HSE06's, the last hole at a charge of +3 and +2 is bound hardly more deeply, if at all, than one that traps itself in the perfect crystal, which gains 0.30 eV with its self-interaction avoided. So it may belong or pass to the host, and those charges may not be stable.", "This defect has no settled list of stable charges in HSE06 or DD-RSH-CAM, so the functionals aren't compared on those, or on whether it has donor or acceptor levels. Of the levels that can be compared, (+1/0) differs most: r²SCAN and DD-RSH-CAM put it 16% and 24% of the way up their gaps, and differ by 8% of the gap. Levels that aren't settled in r²SCAN, HSE06 or DD-RSH-CAM are left out of this comparison, and the functionals may differ more on those. These results aren't independent: each hybrid starts from r²SCAN's structures and spins and tries no other charge, and r²SCAN takes HSE06's band edges.", "Across a series of dopants on C's site in this crystal, r²SCAN, HSE06 and DD-RSH-CAM only partly agree on the trend of the levels that all three give as values. Among 9 dopants, 21 pairs of those levels have the same charges and lie at least 5% of the gap apart in some functional, and all three put 16 of these pairs in the same order. That leaves out any level that one of them doesn't settle, on which they may agree less. On whether a dopant can turn positive, negative, both or neither anywhere in the gap, they agree for 4 of the 6 whose stable charges all three give."]}, "run_times": {"this_property": ["Our DFT code, r²SCAN DFPT permittivity and Born charges with their ground state (14 atoms, 75 k-points, further k-points of its own for the field's response): 8 s on 16 vCPUs (AMD EPYC).", "Our DFT code, RPA@r²SCAN dielectric matrix at one q-point with its ground state (14 atoms, 6 k-points, 770 empty bands, 150 eV screening cutoff): 28 s on 16 vCPUs (AMD EPYC).", "Our DFT code, DD-RSH-CAM single point (14 atoms, 36 k-points): 24 s on 16 vCPUs (AMD EPYC).", "Our DFT code, DD-RSH-CAM's screened stand-in single point with band energies (14 atoms, 36 k-points, bands at 5 k-points): 42 s on 16 vCPUs (AMD EPYC).", "Our DFT code, r²SCAN single point (14 atoms, 75 k-points): 8 s on 4 vCPUs (AMD EPYC).", "Our DFT code, HSE06 single point with band energies (14 atoms, 36 k-points, bands at 5 k-points): 26 s on 16 vCPUs (AMD EPYC).", "Our DFT code, r²SCAN single point with band energies (14 atoms, 144 k-points, bands at 4 k-points): 12 s on 4 vCPUs (AMD EPYC).", "Our DFT code, r²SCAN DFPT Γ-point phonons, permittivity and Born charges with their ground state (14 atoms, 75 k-points, further k-points of its own for the field's response): 12 s on 16 vCPUs (AMD EPYC).", "pydefect, finite-size charge corrections, 62 runs: 1 to 5 s each on 4 vCPUs (AMD EPYC), summing to 2.6 min.", "Its runs, timed or not, include those on the perfect crystal, and the semilocal search for the defect's structures."]}}